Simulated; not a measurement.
{"step": "AlH3Cl* → AlH2Cl* + H*", "face": "IrAl(110)", "about": "Part of a network of reactions for the thermal atomic layer deposition of IrAl on itself. The slab was cut from the crystal at rev-vdW-DF2's lattice (a = 3.006 Å), and is 6.5 Å thick, with its lowest 50% of atoms held and Al and Ir outermost. In rev-vdW-DF2 it had the lowest surface energy, by only 1 to 3%, of 8 endings of 5 low-index faces that aren't polar, each in its smallest cell, at chemical potentials midway between those of the film's equilibria with its two neighbouring solids. In rev-vdW-DF2's tests of this slab with Cl, CO and an adatom, a finer k-mesh than the energies' moved an energy of adsorption by up to 0.04 eV (2.2%), a wider cell (where the site was the same) by 0.02 eV (1.0%), and more held layers by 0.08 eV (4.1%), where the percentages are of those energies' mean size.", "method": "Plane-wave PAW DFT in our DFT code. rev-vdW-DF2 made the structures and vibrations, from starts that learned potentials proposed, and r²SCAN+rVV10, optB88-vdW and RPBE are single points on those structures. optB88-vdW is close kin to rev-vdW-DF2, so their agreement shows little, and RPBE has no dispersion, so it binds large fragments too weakly. A star marks what is adsorbed. Each fragment is alone in its cell on a clean face, where a film that grows is crowded and rough. Energies are electronic, with no zero-point energy unless they say so. The slab is Al32Ir32, with its lowest 32 atoms held, in a cell of 1.02 nm² by 22.5 Å, with a dipole correction. Its k-mesh is 2×2 shifted for structures and 3×3 for energies, which are extrapolated from a Gaussian smearing of 0.2 eV. Each energy had a search for lower electronic states. rev-vdW-DF2's also tested for a magnet, and the other methods have spin only where it found one. Wavenumbers are with the slab held still, so by the reduced mass the stretch of a bond to one of its atoms is too low, by up to about half where that atom is much the lighter. Reactants and products are each at their lowest found, and apart, from runs that aren't among those timed here. Atoms count as bonded within 1.22 times the sum of their covalent radii plus 0.1 Å, and hollows of different stacking aren't told apart.", "search": "The learned potential PET-MAD began 18 scans and 40 guesses with the bonds half made, and refined the lowest, which it also tried at 24 other places. Another learned potential climbed from 32 copies of the lowest tops. DFT tried 3 of the lowest paths, and a lower one may exist. Moves between sites and conformers are taken to be faster than the step. One calculator jumped between all these structures, which is the likely cause of any warning on its trajectory's energy.", "known_errors": ["Against 15 barriers of small molecules on Ru, Rh, Ir and NiAl, derived from measurements (three are those of functionals that match molecular beams, one of them RPBE), the mean absolute error was 0.41 eV (46% of the mean size) in rev-vdW-DF2, 0.50 (55%) in r²SCAN+rVV10, 0.35 (39%) in optB88-vdW and 0.16 (18%) in RPBE. On average rev-vdW-DF2 put the 7 from the gas 0.56 eV (77%) too low, the 5 splittings on the surface 0.29 eV (31%) too low and the 3 recombinations 0.28 eV (22%) too high. In rev-vdW-DF2, 29 differences between them of over 0.2 eV (0.87 on average) were 58% off, and 86% had the right sign. So rev-vdW-DF2 missed our pass mark (0.2 eV and 25%, with differences under 50% off and 85% right in sign). RPBE met it. Trends between faces are barely tested. No measured case had a halogen, a precursor or a large ligand, or was on Mo or a silicide.", "In all 26 whole reactions that were checked against tabulated enthalpies (of metal halides, carbonyls and RuO₄), all four methods put the way from the gaseous precursor to the film too far uphill, by a mean 1.6 to 1.9 eV a molecule (47% to 57% of the mean size). Their spread doesn't show this error, and how it's shared among the steps is unknown.", "A random 162 steps were searched again on PET-MAD alone, about three times as hard and from another seed. In rev-vdW-DF2 its top was over 0.1 eV lower (about 14% of a typical barrier) in 24, and that much higher in 11. Only 10 of the lower ones were converged saddles that lead to the products, and those were at most 0.5 eV lower.", "As a test of the program alone, VASP made r²SCAN+rVV10 single points on the same structures for 1099 steps of smaller fragments without spin. Its barriers differed from our DFT code's by a mean 0.004 eV (0.6% of their mean size), and by at most 0.03."], "outcome": "The top is a saddle that was converged on DFT's forces, with a negative curvature along its mode. DFT relaxations from its two sides gave the structures before and after it. Those could stop at 0.05 eV/Å, so either may be a shelf and no true minimum.", "top_above_the_reactants_eV": {"rev-vdW-DF2": 0.22, "r²SCAN+rVV10": 0.18, "optB88-vdW": 0.24, "RPBE": 0.12, "range": "0.12 eV, 63% of their mean size (0.06 eV without RPBE)"}, "reaction_energy_eV": {"rev-vdW-DF2": -0.62, "r²SCAN+rVV10": -0.79, "optB88-vdW": -0.52, "RPBE": -0.75, "range": "0.27 eV, 40% of their mean size (0.27 eV without RPBE)", "signs": "agree"}, "rates": {"about": "By transition-state theory, at kT/h over the highest in free energy of the top and the two sides, with no tunnelling, diffusion or count of equivalent paths. Where two fragments meet, a constant is per site, and is to be multiplied by both coverages. The adsorbate's atoms vibrate harmonically on a rigid slab, with imaginary modes and those under 50 cm⁻¹ raised to that, which understates the entropy of what is loosely bound.", "°C": [200, 300, 400], "forward": {"rev-vdW-DF2_zero_point_change_to_the_top_eV": -0.05, "rev-vdW-DF2_prefactor_over_the_top_at_300_°C_per_s": "1.0e+13", "log10_rate_constant_per_s": {"rev-vdW-DF2": [11.2, 11.5, 11.8], "r²SCAN+rVV10": [11.6, 11.9, 12.1], "optB88-vdW": [10.9, 11.3, 11.6], "RPBE": [12.3, 12.4, 12.5], "range": [1.4, 1.1, 0.9], "range_without_RPBE": [0.7, 0.6, 0.5]}}, "backward": {"rev-vdW-DF2_zero_point_change_to_the_top_eV": -0.02, "rev-vdW-DF2_prefactor_over_the_top_at_300_°C_per_s": "2.1e+12", "log10_rate_constant_per_s": {"rev-vdW-DF2": [3.7, 5.2, 6.2], "r²SCAN+rVV10": [2.3, 4.0, 5.2], "optB88-vdW": [4.5, 5.8, 6.8], "RPBE": [3.4, 4.9, 6.0], "range": [2.2, 1.8, 1.6], "range_without_RPBE": [2.2, 1.8, 1.6]}}}, "in_rev-vdW-DF2": {"apart": {"AlH3Cl*": "Al to 2 Al and 2 Ir; Cl to 1 Al; H to 1 Ir (×2)", "AlH2Cl*": "Al to 2 Al and 2 Ir; H to 1 Ir (×2)", "H*": "H to 1 Ir"}, "along_the_path": {"before": {"eV_against_the_top_on_the_structures_mesh": -0.2, "parting_Al1–H4_Å": 2.02, "bonded": "Al to 2 Al and 2 Ir; H to 1 Al; H to 1 Ir (×2)"}, "top": {"eV_against_the_top_on_the_structures_mesh": 0.0, "parting_Al1–H4_Å": 2.85, "bonded": "Al to 2 Al and 2 Ir; H to 1 Al; H to 1 Ir (×2)"}, "after": {"eV_against_the_top_on_the_structures_mesh": 0.0, "parting_Al1–H4_Å": 3.02, "bonded": "Al to 2 Al and 2 Ir; H to 1 Al; H to 2 Ir; H to 1 Ir"}}, "at_the_top": {"bonds_to_the_slab_Å": {"Al1–Ir(s)": [2.47, 2.56], "Al1–Al(s)": [2.62, 3.12], "H3–Al(s)": [1.82], "H4–Ir(s)": [1.73], "H5–Ir(s)": [1.65]}, "own_bonds_Å": {"Al1–Cl2": 2.11, "Al1–H3": 1.72, "Al1–H5": 2.02}, "bader_charge_e": 0.14, "bader_charges_e": {"Al1": 2.19, "Cl2": -0.8, "H3": -0.81, "H4": -0.18, "H5": -0.24}, "work_function_eV": {"clean": 5.22, "with_it": 5.5}, "d_band_centre_of_the_bonded_atoms_when_clean_eV": -1.69, "largest_move_of_a_slab_atom_Å": 0.19, "wavenumbers_cm-1": "329i 52 57 181 204 236 284 372 555 649 728 1103 1381 1499 1919", "structure_Å": "Al1 0.00 0.00 1.86; Cl2 -0.72 0.44 3.79; H3 1.44 -0.93 1.95; H4 -1.54 -2.23 0.98; H5 1.11 1.64 1.49; Al(s) -1.96 1.50 -0.04; Al(s) 1.67 -1.08 0.15; Ir(s) -1.09 -0.99 -0.13; Ir(s) 0.68 1.52 -0.10"}}, "run_times": ["a search for a fragment's poses with the learned potential PET-MAD (69 atoms): 334 s on 16 vCPUs (Intel Xeon).", "a search for a step's saddles with the learned potential PET-MAD (69 atoms): 521 s on 16 vCPUs (AMD EPYC).", "rev-vdW-DF2 search for a saddle and its ends in our DFT code, with the learned potential PET-MAD choosing the steps, 3 runs (69 atoms): 91 to 1,241 s each on 16 vCPUs (AMD EPYC, Intel Xeon).", "rev-vdW-DF2 relaxation of a slab in our DFT code (64 atoms): 18 s on 16 vCPUs (AMD EPYC).", "rev-vdW-DF2 single point on a slab in our DFT code, with a search for lower electronic states, 3 runs (64 to 69 atoms): 18 to 173 s each on 16 vCPUs (AMD EPYC).", "r²SCAN+rVV10 single point on a slab in our DFT code, with a search for lower electronic states, 2 runs (64 to 69 atoms): 67 to 72 s each on 16 vCPUs (AMD EPYC).", "optB88-vdW single point on a slab in our DFT code, with a search for lower electronic states, 2 runs (64 to 69 atoms): 24 to 90 s each on 16 vCPUs (AMD EPYC, Intel Xeon).", "RPBE single point on a slab in our DFT code, with a search for lower electronic states, 2 runs (64 to 69 atoms): 18 to 32 s each on 16 vCPUs (AMD EPYC).", "searches for saddles and their ends with a learned potential, and not DFT (69 atoms): 5 s on one shared H100.", "rev-vdW-DF2 force constants of an adsorbate by finite differences in our DFT code (69 atoms): 219 s on 16 vCPUs (AMD EPYC)."]}